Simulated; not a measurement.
{"formula": "Co4Ni15Ge", "space_group": "P4/mmm", "property": "band gap", "method": {"name": "HSE06, without phonons or spin–orbit coupling", "program": "dft", "known_error": "In our tests HSE06 closed several narrow gaps, of up to 0.3 eV, and an optical one of 0.75 eV. A zero can also be false where the real crystal has a lower symmetry."}, "notes": ["The remaining notes are on the crystal's structure and ground state.", "r²SCAN puts the magnetic metals Cr, Fe and Co too low in energy beside many of their compounds, so one that has been made can seem unstable, most of all where that element is among its competing phases.", "r²SCAN can give a metal moments that are too large, or that the real one lacks, and can choose the wrong order."], "caution": "The crystal's structure or ground state is in some doubt; see the notes after the results.", "values": {"band_gap_eV": 0.0}, "structure": {"cell": {"a": 3.493, "c": 17.602}, "sites": [["Co", "2g", 0, 0, 0.2018], ["Co", "2g", 0, 0, 0.4014], ["Ni", "1c", 0.5, 0.5, 0], ["Ni", "2e", 0, 0.5, 0.5], ["Ni", "2h", 0.5, 0.5, 0.2014], ["Ni", "2h", 0.5, 0.5, 0.4001], ["Ni", "4i", 0, 0.5, 0.1023], ["Ni", "4i", 0, 0.5, 0.3014], ["Ge", "1a", 0, 0, 0]], "relaxed_in": "r²SCAN", "starting_structure": "a calculated one from the Alexandria database"}, "ground_state": {"method": "r²SCAN", "program": "dft", "energy_above_hull_meV_per_atom": 30, "band_gap_eV": 0.0, "magnetic_order": "ferromagnetic", "kind_of_order_is_decided_in_this_method": false}, "notes_on_the_results": {"notes": ["Neither spin has a gap at the Fermi level in HSE06.", "The remaining notes are on the crystal's structure and ground state.", "The magnetic order is undecided, since the lowest states are too close to rank with confidence."]}, "run_times": {"this_property": ["HSE06 single point with band energies (20 atoms, 98 k-points, bands at 11 k-points, spin-polarised): 3.1 min on 32 vCPUs (Intel Xeon).", "HSE06 single point (20 atoms, 98 k-points, spin-polarised): 2.9 min on 16 vCPUs (Intel Xeon).", "Together these used 2.4 vCPU-hours."]}}